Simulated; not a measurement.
{"formula": "KIrF6", "space_group": "R-3", "property": "electronic permittivity and Born charges", "method": {"name": "HSE06 perturbation theory, with the ions held, on the structure from r²SCAN, in its magnetic order and averaged over that order's domains", "program": "dft", "known_error": "In our tests of HSE06 on 15 magnetic insulators, beside four in which it gave no value or didn't finish, the electronic permittivity was typically 6% from the measured one, and no crystal's mean error was much over 10%, except in two compounds of Eu, whose values were 20 and 51% too high, but no tested crystal had a moment on a 4d or 5d metal."}, "notes": ["The indices and the reflectance, at normal incidence, hold well below the gap and above the vibrations, and the polarisability is by Clausius and Mossotti's relation. A single permittivity is a mean over directions, and the single index and the reflectance follow from the mean electronic permittivity. The principal indices are listed lowest first, and the birefringence is their spread.", "Tensors have x along a and y in the plane of a and b, and a Born tensor is that of the atom at its site's listed position, with a row for each direction of the field.", "The structure's stability wasn't tested in HSE06.", "The values leave out spin–orbit coupling.", "The remaining notes are on the crystal's structure and ground state.", "The magnetic orders were compared without spin–orbit coupling, which is strong on Ir, and can change which is lowest.", "r²SCAN can choose the wrong magnetic order, or give one to a crystal that really has none."], "caution": "Some of these results are doubtful; see the notes after them.", "values": {"electronic_permittivity": 2.37, "refractive_index": 1.54, "principal_refractive_indices": [1.53, 1.53, 1.553], "birefringence": 0.022, "reflectance_below_the_gap": 0.045, "electronic_polarisability_Å3_per_formula_unit": 8.71, "electronic_permittivity_tensor": [[2.34, 0, 0], [0, 2.34, 0], [0, 0, 2.41]], "born_charges_e": [{"site": "K", "mean": 1.32, "tensor": [[1.29, -0.07, 0], [0.07, 1.29, 0], [0, 0, 1.36]]}, {"site": "Ir", "mean": 4.11, "tensor": [[4.02, 0.1, 0], [-0.1, 4.02, 0], [0, 0, 4.29]]}, {"site": "F", "mean": -0.9, "tensor": [[-0.52, 0.18, 0.18], [0.2, -1.25, -0.62], [0.15, -0.61, -0.94]]}]}, "structure": {"cell": {"a": 7.437, "c": 7.307}, "sites": [["K", "3a", 0, 0, 0], ["Ir", "3b", 0, 0, 0.5], ["F", "18f", 0.0632, 0.2295, 0.6524]], "relaxed_in": "r²SCAN", "starting_structure": "a calculated one from the Materials Cloud three-dimensional crystals database, as copied in the data set Massive Atomic Diversity"}, "ground_state": {"method": "r²SCAN", "program": "dft", "energy_above_hull_meV_per_atom": 0, "magnetic_order": "antiferromagnetic"}, "notes_on_the_results": {"notes": ["Where the gap without exact exchange is narrow or closed, as it is here, HSE06's electronic permittivity can be far off.", "The remaining notes are on the crystal's structure and ground state.", "In its magnetic order, a distortion strains the crystal by up to 1.6% and shifts atoms by up to 0.04 Å, which is averaged out in the structure that is given.", "Without a U, the gap in r²SCAN of a compound with moments on an open d shell can be several times too narrow.", "By the formula's charges, its Ir has four 5d electrons, and in an octahedron spin–orbit coupling usually leaves such an ion with no moment (J = 0). So the real crystal may well have no moments on Ir, and no order of them. In our tests K₂OsBr₆ and Ba₂YIrO₆ kept their moments even with the coupling, though both are really non-magnetic (Warzanowski et al., doi:10.1103/PhysRevB.108.125120, 2023; and Hammerath et al., arXiv:1707.06027, 2017)."]}, "run_times": {"this_property": ["HSE06 single point (16 atoms, 40 k-points, spin-polarised): 43 s on 16 vCPUs (AMD EPYC).", "HSE06 DFPT permittivity and Born charges with their ground state (16 atoms, 40 k-points, further k-points of its own for the field's response, spin-polarised): 5.1 min on 32 vCPUs (AMD EPYC).", "Together these used 2.9 vCPU-hours."]}}